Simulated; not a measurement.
{"formula": "Na2HF", "space_group": "R-3m", "property": "spin–orbit splittings at the band edges", "method": {"name": "r²SCAN with spin–orbit coupling", "program": "dft", "known_error": "In our tests on 11 semiconductors with no atom heavier than tellurium, r²SCAN's split-off energies were typically 5% under the measured ones (in Carrier and Wei, arXiv:cond-mat/0403409), while its gaps are usually too narrow, and its spin splittings have had only one test against measurement (Sakano et al., arXiv:1205.3005)."}, "notes": ["The bands, and so the gap, were made self-consistent with spin–orbit coupling, with no atom moved.", "The crystal has an inversion, which with time reversal keeps every level twofold, so no band's spins are split.", "Coordinates of k are in the reciprocal axes of the conventional cell.", "The remaining notes are on the crystal's structure and ground state.", "The gap in r²SCAN is typically 20 to 30% too narrow, by our tests."], "structure": {"cell": {"a": 3.309, "c": 16.222}, "sites": [["Na", "6c", 0, 0, 0.2479], ["H", "3a", 0, 0, 0], ["F", "3b", 0, 0, 0.5]], "relaxed_in": "r²SCAN", "starting_structure": "a calculated one from the Alexandria database"}, "values": {"r²SCAN_gap_without_the_coupling_eV": 4.13, "r²SCAN_gap_with_the_coupling_eV": 4.13, "valence_top_at": "near k = (0.33, 0.32, 0.43)", "conduction_bottom_at": "zone-boundary point k = (0, 0, 1.5)", "valence_spin_splitting_meV": 0, "valence_spin_splitting_coefficient_α_eV_Å": 0, "conduction_spin_splitting_meV": 0, "conduction_spin_splitting_coefficient_α_eV_Å": 0}, "ground_state": {"method": "r²SCAN", "program": "dft", "energy_above_hull_meV_per_atom": 6, "magnetic_order": "none"}, "notes_on_the_results": {"notes": ["Without the coupling, neither edge is a threefold level that lies clear of the other bands, so no split-off energy is given."]}, "run_times": {"this_property": ["r²SCAN+SOC single point with band energies (4 atoms, 196 k-points, with a search for the band edges over many further k-points): 6 s on 4 vCPUs (Intel Xeon)."]}}